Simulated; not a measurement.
{"formula": "CrFeP2", "space_group": "Pmn2_1", "property": "orbital make-up of the electronic states", "method": {"name": "r²SCAN, with Löwdin's projections of the states", "program": "our DFT code", "known_error": "In our tests on 61 crystals, our DFT code and VASP agreed within 0.05 eV on a centre and 1 point on a share nine times in ten, but another choice of orbitals often changes a share by 10 to 60% of itself, and typically moves a centre by 0.1 eV, or by 0.3 for an early metal's d and 0.7 for a metal's p."}, "notes": ["Our DFT code projects the states on free atoms' orbitals, made orthogonal by Löwdin's method, and our own script averages over energy, so counts and shares are approximate.", "A shell's centre is the mean energy of the middle 80% of its filled states, over all its element's atoms, and its marks are the means around their 10% and 90% points. Its count includes its share of the bonds, so a formally empty shell has one too.", "Energies are from the Fermi level, and states are counted down to −12 eV, or −17 for Cr 3d and P 3p. A shell may have gaps between its marks, so its centre is a mean and needn't be a level. Weight in a distant band can pull a mark far out, and the centre too.", "Densities of states are of both spins, and are converged to about 5%, except beside narrow peaks and in dips. Those at the Fermi level are averaged over about 0.1 eV, so beside a steep edge they take in its tail.", "The rest of the states lies in shells that aren't named, such as most elements' outer s, or in no orbital, as between the atoms. Most metals' empty p shells aren't projected on, so their neighbours' counts and shares take in part of that weight.", "The remaining notes are on the crystal's structure and ground state.", "r²SCAN puts the magnetic metals Cr, Fe and Co too low in energy beside many of their compounds, so one that has been made can seem unstable, most of all where that element is among its competing phases.", "r²SCAN can give a metal moments that are too large, or that the real one lacks, and can choose the wrong order."], "caution": "The crystal's structure or ground state is in some doubt; see the notes after the results.", "structure": {"cell": {"a": 3.248, "b": 5.192, "c": 5.854}, "sites": [["Cr", "2a", 0, 0.2447, 0], ["Fe", "2a", 0, 0.7479, 0.1036], ["P", "2a", 0, 0.0669, 0.3739], ["P", "2a", 0, 0.5565, 0.7269]], "relaxed_in": "r²SCAN", "starting_structure": "a calculated one from the Open Quantum Materials Database"}, "values": {"filled_shells": {"Cr 3d": {"electrons_per_atom": 5.3, "centre_eV": -2.71, "lower_mark_eV": -6.7, "upper_mark_eV": -0.8}, "Fe 3d": {"electrons_per_atom": 6.9, "centre_eV": -2.56, "lower_mark_eV": -5.1, "upper_mark_eV": -0.9}, "P 3p": {"electrons_per_atom": 3.6, "centre_eV": -4.83, "lower_mark_eV": -8.0, "upper_mark_eV": -2.3}}, "states_at_the_fermi_level_per_eV_per_atom": 0.33, "mean_states_per_eV_per_atom_in_ranges_from_the_fermi_level": {"−1.5 to 0 eV": 0.68, "−0.3 to 0 eV": 0.32, "0 to 0.3 eV": 0.42, "0 to 1.5 eV": 0.67}, "shares_at_the_fermi_level_percent": {"Fe 3d": 47, "Cr 3d": 32, "P 3p": 13, "the rest": 7}, "states_at_the_fermi_level_per_eV_per_atom_of_its_element": {"Cr 3d": 0.42, "Fe 3d": 0.63, "P 3p": 0.089}}, "ground_state": {"method": "r²SCAN", "program": "our DFT code", "energy_above_hull_meV_per_atom": 55, "magnetic_order": "ferromagnetic"}, "notes_on_the_results": {"notes": ["Within 1.5 eV of the Fermi level the density of states, per eV and atom and averaged over about 0.1 eV, is highest (1.24) at −1.35 eV. It stays above half of that from −1.68 to −0.88 eV, which reaches beyond those 1.5 eV. Within 1.5 eV of the Fermi level it is lowest (0.32) at −0.15 eV.", "The remaining notes are on the crystal's structure and ground state.", "Another structure of this formula, one from the Materials Project in space group Pmc2_1, lies 16 meV per atom below the crystal."]}, "run_times": {"this_property": ["Our DFT code, r²SCAN single point with density of states (8 atoms, 462 k-points, 2,860-point k-mesh for the density of states, spin-polarised): 62 s on 16 vCPUs (AMD EPYC)."]}}